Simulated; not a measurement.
{"formula": "K2ZrSi3O9·H2O", "space_group": "P2_12_12_1", "property": "surface energy and band edges", "of": {"face": "(0 1 1)", "termination": "O, with O (out of ZrO) at 0.11 Å, Zr (out of ZrO) at 0.22 Å and Si at 0.57 Å beneath it as cut"}, "method": {"name": "r²SCAN on a slab", "program": "dft"}, "notes": ["The cut isn't flat, but goes round some atoms.", "The cut breaks 11.6 K–O (2.84 to 3.49 Å), 5.0 Zr–O (2.08 to 2.11 Å) and 3.3 Si–O (1.65 Å) bonds per nm², for the two new faces together.", "The slab is bare and stoichiometric. A learned potential (PET-OMat) chose its cut and starting positions, from which r²SCAN relaxed it, with its middle held.", "The remaining notes are on the crystal's structure and ground state.", "The gap in r²SCAN is typically 20 to 30% too narrow, by our tests."], "caution": "Some of these results are doubtful; see the notes after them.", "structure": {"cell": {"a": 7.187, "b": 10.27, "c": 13.339}, "sites": [["K", "4a", 0.134, 0.2183, 0.3682], ["K", "4a", 0.2155, 0.072, 0.0778], ["Zr", "4a", 0.2387, 0.5507, 0.2922], ["H", "4a", 0.0394, 0.1545, 0.6193], ["H", "4a", 0.1709, 0.2683, 0.593], ["Si", "4a", -0.0006, 0.177, 0.8282], ["Si", "4a", 0.0875, 0.865, 0.3344], ["Si", "4a", 0.2275, 0.4693, 0.0498], ["O", "4a", 0.0066, 0.9463, 0.2409], ["O", "4a", 0.0131, 0.414, 0.0609], ["O", "4a", 0.0365, 0.3302, 0.8157], ["O", "4a", 0.0638, 0.7107, 0.3166], ["O", "4a", 0.097, 0.616, 0.7702], ["O", "4a", 0.1289, 0.1828, 0.5684], ["O", "4a", 0.1372, 0.656, 0.575], ["O", "4a", 0.1931, 0.0993, 0.8549], ["O", "4a", 0.226, 0.4824, 0.4387], ["O", "4a", 0.2459, 0.4196, 0.6347]], "relaxed_in": "r²SCAN", "starting_structure": "a calculated one from the Materials Project", "slab": {"atoms": 144, "thickness_A": 16.3, "surface_cell": {"a": 7.19, "b": 16.83, "gamma": 90.0}}}, "values": {"surface_energy_J_per_m2": null, "ionisation_energy_eV": null, "electron_affinity_eV": null}, "ground_state": {"method": "r²SCAN", "program": "dft", "energy_above_hull_meV_per_atom": 0, "magnetic_order": "none"}, "notes_on_the_results": {"notes": ["More than 3.5 Å below the face, neighbouring atoms move 1.2 Å against each other as the slab relaxes, so it may no longer be a piece of this crystal. So its figures are unreliable, and none is given as a value."], "on_the_method": {"known_error": "None applies, since it gives no value."}}, "run_times": {"this_property": ["The learned potential PET-OMat, first guess at the structure, which DFT may not use (72 atoms): 23 s on 4 vCPUs (AMD EPYC).", "The learned potential PET-OMat, screening and relaxations of candidate slabs, 6 runs: from 10 s (at most 128 atoms) to 24 min (at most 200 atoms, 6 faces) on 16 vCPUs, summing to 49 min.", "r²SCAN relaxation in a fixed cell, 5 runs (cell with vacuum): from 3.2 min (72 atoms, 6 k-points, 18 steps) to 5.5 min (144 atoms, 6 k-points, 9 steps) on 16 vCPUs (Intel Xeon), summing to 21 min.", "r²SCAN single point, 9 runs: from 24 s (72 atoms, 4 k-points, cell with vacuum) to 2.0 min (144 atoms, 6 k-points, cell with vacuum) on 16 vCPUs, summing to 8.2 min.", "r²SCAN single point with band energies, 3 runs: from 16 s (72 atoms, 8 k-points, bands at 1 k-point) to 5.1 min (144 atoms, 6 k-points, bands at 17 k-points, cell with vacuum) on 16 vCPUs (Intel Xeon), summing to 5.7 min.", "HSE06 single point with band energies (72 atoms, 8 k-points, bands at 1 k-point): 48 s on 32 vCPUs (Intel Xeon).", "HSE06 single point (72 atoms, 4 k-points, cell with vacuum): 2.9 min on 16 vCPUs (Intel Xeon).", "Together these used 24 vCPU-hours.", "These runs were for 4 cuts of its faces together."]}}